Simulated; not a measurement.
{"material": "amorphous Ge₈S₅₆Se₃₆", "nominal_atomic_percent": {"Ge": 8.0, "S": 56.0, "Se": 36.0}, "how_its_cells_were_made": "A learned potential (a NEP) cooled 6 melts of about 100 atoms (starting temperature 1200 K) at 0.7 K/ps, under 0.3 GPa, and another, PET-MAD, annealed them. VASP, in r²SCAN+rVV10 without spin, then relaxed each glass's atoms and volume at 0 K. The melts were cooled under a load, which was chosen to bring six trial glasses near their measured densities. So fast a quench leaves more disorder than a real glass has, and the composition may really crystallise or unmix.", "cell": "Number 1 of 6. One cell's values scatter about the glass's.", "atoms_in_the_cell": {"Ge": 8, "S": 56, "Se": 36}, "structure": {"method": "A learned potential's quench, last relaxed in r²SCAN+rVV10 by our DFT code.", "cubic_cell_side_angstrom": 14.251, "positions_angstrom": {"Ge": [[9.44, 11.06, 11.74], [3.38, 13.37, 4.01], [8.65, 8.83, 14.11], [6.58, 2.04, 8.27], [11.3, 0.81, 1.71], [8.9, 7.93, 7.33], [6.07, 0.38, 5.89], [5.75, 7.44, 6.94]], "S": [[1.25, 3.35, 0.39], [10.5, 9.34, 8.09], [5.82, 11.83, 13.86], [3.48, 7.79, 12.32], [7.22, 9.07, 6.47], [8.0, 12.67, 11.17], [8.16, 6.52, 8.92], [12.33, 8.02, 4.99], [7.92, 6.35, 4.66], [10.84, 4.22, 2.06], [9.63, 6.42, 5.8], [2.85, 7.5, 3.36], [0.33, 0.59, 8.83], [9.8, 0.28, 0.1], [2.83, 11.19, 1.44], [12.18, 2.82, 1.3], [1.89, 13.89, 5.64], [10.37, 0.71, 3.74], [5.59, 0.89, 12.41], [3.0, 6.64, 5.21], [6.22, 5.67, 0.07], [8.95, 3.85, 1.4], [5.93, 13.13, 1.08], [9.38, 10.94, 13.95], [13.97, 4.95, 9.29], [6.38, 5.58, 5.77], [0.07, 8.47, 4.99], [13.13, 13.83, 1.36], [13.78, 10.09, 1.37], [11.42, 1.31, 7.47], [8.16, 8.52, 2.02], [3.61, 8.08, 6.55], [6.83, 12.53, 6.1], [13.94, 5.39, 12.79], [4.82, 0.79, 7.69], [4.99, 0.71, 3.96], [9.43, 11.08, 7.88], [3.01, 6.02, 13.11], [4.71, 12.86, 9.85], [2.88, 10.06, 10.11], [7.99, 3.09, 3.08], [0.05, 5.15, 0.5], [5.79, 4.0, 8.99], [14.04, 11.47, 8.62], [4.95, 11.75, 6.43], [0.6, 12.99, 9.69], [10.17, 7.16, 14.01], [0.2, 8.75, 14.24], [11.53, 11.33, 10.95], [12.22, 4.13, 5.37], [8.75, 9.09, 10.91], [1.66, 1.67, 5.45], [2.64, 3.15, 8.68], [11.26, 0.11, 12.91], [4.13, 4.24, 7.8], [7.65, 1.9, 6.29]], "Se": [[4.92, 7.74, 2.64], [4.98, 10.82, 10.63], [3.07, 7.91, 10.02], [8.26, 0.9, 3.06], [0.43, 2.13, 3.7], [8.17, 1.68, 10.02], [12.35, 3.92, 12.12], [2.14, 13.25, 2.0], [9.03, 11.9, 2.96], [4.77, 4.62, 13.06], [10.67, 11.13, 4.47], [2.19, 3.15, 2.29], [10.57, 12.34, 6.46], [14.18, 6.31, 7.57], [4.17, 11.18, 4.43], [5.65, 5.53, 2.2], [12.52, 12.74, 13.73], [9.23, 5.63, 12.73], [11.66, 9.49, 1.76], [0.13, 9.62, 12.19], [12.5, 1.16, 9.37], [7.1, 8.62, 12.32], [1.69, 4.49, 10.17], [11.9, 7.46, 2.9], [10.84, 5.33, 11.07], [1.36, 10.76, 7.17], [8.96, 13.79, 9.47], [12.29, 9.24, 11.22], [0.32, 10.69, 5.08], [0.07, 4.71, 5.85], [6.07, 7.25, 9.31], [5.09, 0.92, 0.24], [11.09, 3.49, 7.12], [3.59, 11.23, 13.66], [3.81, 0.0, 11.29], [7.29, 10.35, 2.92]]}}, "density": {"method": "The volume that VASP's r²SCAN+rVV10 gave after the learned potential's quench.", "known_error": "It was about 4% under the measured density in 32 chalcogenide glasses and films.", "g_per_cm3": 2.99}, "thermal_conductivity": {"method": "Calculated by the harmonic theory of Allen and Feldman, in r²SCAN+rVV10 without spin, by our plane-wave PAW DFT code. That relaxed the cell's atoms again at its volume, to 0.003 eV/Å, and found its force constants by perturbation theory, at 300 eV and Γ. They were interpolated to 4×4×4 wavevectors, with the long-ranged forces of the Born charges. A mode's diffusivity sums its couplings to the others by the heat flux, and we gave that sum's delta function a Gaussian's standard deviation of 0.52 meV, which is four spacings of the lower half of the modes. The modes have Bose–Einstein statistics, and the structure is frozen at every temperature. Anharmonicity, the long free paths of sound waves, any electrons' heat and a film's interfaces are left out.", "known_error": "It usually reads low, and it failed its check on changes. For about 35 chalcogenide glasses and films at room temperature, it gave a median of about 0.75 of the measured value, and 0.6 to 1.15 for eight in ten. Most bulk selenides read about 0.7, as did Ge₂Sb₂Te₅, the best-measured film, while one laboratory's films and two Te-rich glasses mostly read high. It followed the changes among bulk Ge–Ga–Se glasses, but among like tellurides it did worse than assuming none. Other temperatures are unchecked, and many such glasses soften or crystallise below 600 K.", "at_300_k_w_per_m_k": 0.118, "along_x_y_and_z_at_300_k_w_per_m_k": [0.108, 0.11, 0.136], "by_temperature_w_per_m_k": {"100 K": 0.108, "150 K": 0.113, "200 K": 0.116, "250 K": 0.117, "300 K": 0.118, "400 K": 0.119, "500 K": 0.119, "600 K": 0.119}}, "dielectric_response": {"method": "Perturbation theory in r²SCAN+rVV10 by our DFT code, on one shifted k-point, with the ions' part from the harmonic modes at Γ. One soft mode can dominate that part in a cell.", "known_error": "These weren't checked against measurements, and defect levels in a quenched cell's gap can inflate them. In 99 chalcogenide cells the electronic constant was a median 6% above that of a method in VASP, and the static one 9%.", "electronic_dielectric_constant": 5.19, "static_dielectric_constant": 5.88, "mean_born_charges_e": {"Ge": 2.3, "S": -0.37, "Se": 0.07}}, "run_times": ["r²SCAN+rVV10 relaxation, perturbation theory with a field and Allen–Feldman sums in our DFT code (100 atoms): 744 s on 16 vCPUs (AMD EPYC)."]}